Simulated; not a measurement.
{"property": "formation energy and charge levels of a defect in a 2D semiconductor or insulator", "host": "monolayer h-BN (honeycomb)", "formula": "BN", "defect": "an adatom of Rh", "symbol": "Rh_ad", "series": ["Adatoms on monolayer h-BN, with what is put in changing", "Monolayers with Rh as an adatom, with the host changing"], "method": "Plane-wave PAW DFT in our DFT code, on a free-standing monolayer that repeats only in its plane, with no symmetry and no vibrations. r²SCAN+rVV10 made 98 rough relaxations in a cell of 50 sites at one k-point, from different sites, remade bonds, random moves and net spins, and from the lowest neutral shapes among 120 relaxations in a learned potential. The search had no starts from the learned potential PET-MAD. In 3,051 other cases its starts gave a neutral form over 0.1 eV (4% of a typical gap) below the other first starts' in 1.0%, and such a form of another defect in 2.4%. That test covered only neutral states. r²SCAN+rVV10 relaxed the lowest few at each charge in the main cell of 162 sites at Γ, and HSE06, which has no dispersion here, relaxed the lowest few of those, and each charge's shape at the next. r²SCAN+rVV10 also tried HSE06's lowest. rev-vdW-DF2 relaxed only r²SCAN+rVV10's lowest, or failing that HSE06's. Each of these three functionals has its own lattice, which is held. Forces were brought under 0.025 eV/Å. The charges from −2 to +2 were tried. The screened hybrid is a single point on HSE06's structure. It is r²SCAN with a share of exact exchange that follows the sheet's calculated screening, from 18% at short range to 100% at long range. Spin–orbit coupling is only in the values that name it, which are single points with any moment along the normal. Each listed charge's lowest state in the main cell was tested by our DFT code's search for lower electronic states. A charged cell is corrected to a lone defect by our own form of the dielectric-slab correction (after Komsa and others, Phys. Rev. X 4, 031044), with r²SCAN+rVV10's static polarisabilities and the far atoms' potentials.", "lab_check_and_known_error": "This kind missed its lab check for levels, sites and ionisation energies, and passed it for the type of doping. The levels were measured by tunnelling in Mo and W dichalcogenides on substrates, while these sheets are free, and are themselves uncertain by 0.1 to 0.35 eV. With spin–orbit shifts added, HSE06's one-electron levels missed 21 measured depths by 0.30 eV on average (14% of the gap, against a mark of 10%), mostly by being shallower, and ordered 87% of clearly different pairs rightly. Its charge transition levels missed 12 by 0.29 eV (15%), the screened hybrid's by 0.27 (14%), and both ordered only 55% rightly. HSE06 had the measured type of doping in 24 of 26 cases, and the site, shape or spin in 10 of 14, some of them measured on thicker crystals, and two hosts' ionisation energies missed by 3% on average. Before doubtful measurements were set aside those were 25 of 29, 10 of 15 and, for three hosts, 6%. No formation energy was checked against a measurement. In r²SCAN+rVV10, and mostly in Mo and W dichalcogenides, a cell about twice as large moved formation energies and levels by 0.02 eV on average (under 1% of the mean energy or gap), though a shallow carrier's can move by 0.2. In that functional VASP repeated 49 formation energies to 0.02 eV on average (0.7% of their mean size), and 99 levels to under 0.01 eV (0.3% of the gap). In 59 cases from across this kind, a search with three times the starts found an HSE06 state that was over 0.1 eV lower (4% of a typical gap) at 10 of 195 charges, by up to 0.85 eV, though at none in a Mo or W dichalcogenide.", "definitions": "A defect counts as named while its guests stay near their sites and no other atom leaves its own by most of a bond. Other defects of the same atoms, such as swaps, weren't searched in full. Charge transition levels are thermodynamic, between the lowest shapes and spins found at each charge, and include the weakly screened energy of charging a sheet in vacuum. Of the band gaps, only the screened hybrid's and G₀W₀'s have that energy too, so a level just beyond another method's edge (a negative depth) can be inside a free sheet's gap. The screened hybrid's depths can be a few tenths of an eV too large, as its gap is mostly wider than G₀W₀'s and lacks spin–orbit coupling. A substrate or a dielectric would narrow the gap, and make donors and acceptors shallower. A carrier spreads over the cell if its mean weight on the outer half of the atoms is over 60% of that on all. A charge that is only such a carrier isn't counted, and a method that doesn't hold a charge has no value for its levels. A defect that is positive at mid-gap acts as a donor, and one that is negative as an acceptor, while a neutral one may still be a deep trap. There two charges are given where a level lies within 0.1 eV, and a neutral defect's spread carrier counts as given up. The screening length is 2π times the in-plane polarisability. One-electron levels are Kohn–Sham eigenvalues above that method's valence band, aligned by the far atoms with no charge correction. They're among the ten bands on either side of the last filled one, less those that spread over the cell. Without spin or spin–orbit coupling each holds two electrons. HSE06's solid reservoirs have r²SCAN+rVV10's cells, which are scaled to its own minimum unless they hold layers, chains or molecules. In a limit that is rich in one of the host's elements, the monolayer sets the other's, and no further compound is considered. A method in which the monolayer is unstable against its elements has no such limits. Heights count from the bent sheet, and nearest atoms are in Å from the defect's middle, with z along the normal. Moments are Hirshfeld's. A small v is a vacancy.", "notes": ["The bottom of this sheet's conduction band is a weakly bound state near the vacuum level, so depths from it are less sure.", "HSE06 suits metals poorly, so its formation energies that rest on metallic Rh are less sure, though the levels don't rest on that. In HSE06, r²SCAN+rVV10 and rev-vdW-DF2 that metal has a cohesion of about 4.4, 5.8 and 6.1 eV an atom.", "At the charge +2, HSE06 didn't hold a further hole at the defect.", "At the charge -2, HSE06 didn't hold a further electron at the defect."], "host_values": {"lattice_constants_Å": {"HSE06": [2.495], "r²SCAN+rVV10": [2.499], "rev-vdW-DF2": [2.509]}, "bonds_in_HSE06_Å": {"B–N": [1.44]}, "band_gap_eV": {"HSE06": 5.67, "screened hybrid": 7.72, "r²SCAN+rVV10": 5.21, "rev-vdW-DF2": 4.36, "r²SCAN+rVV10 with spin–orbit coupling": 5.21, "G₀W₀ from r²SCAN, on HSE06's structure": 7.34}, "valence_band_from_the_vacuum_eV": {"HSE06": -6.57, "screened hybrid": -7.85, "r²SCAN+rVV10": -6.04, "rev-vdW-DF2": -5.97, "r²SCAN+rVV10 with spin–orbit coupling": -6.04}, "static_screening_length_in_r²SCAN+rVV10_Å": 8.6, "formation_energy_eV_per_formula_unit": {"HSE06": -2.67, "r²SCAN+rVV10": -2.69, "rev-vdW-DF2": -2.55}}, "formation_energy_when_neutral_eV": {"from fcc Rh": {"HSE06": 3.76, "r²SCAN+rVV10": 4.78, "rev-vdW-DF2": 4.75}}, "energy_released_as_the_free_neutral_atom_joins_the_sheet_eV": {"HSE06": 0.59, "r²SCAN+rVV10": 1.0, "rev-vdW-DF2": 1.36}, "charge_with_the_Fermi_level_at_mid_gap": {"HSE06": "0", "screened hybrid": "0", "r²SCAN+rVV10": "0", "rev-vdW-DF2": "0"}, "charges_stable_within_the_gap": {"HSE06": [1, 0, -1], "screened hybrid": [1, 0, -1]}, "charge_transition_levels": [{"transition": "(+1/0)", "from_the_vacuum_eV": {"HSE06": -5.15, "screened hybrid": -5.08, "r²SCAN+rVV10": -5.12, "rev-vdW-DF2": -5.54, "r²SCAN+rVV10 with spin–orbit coupling": -5.11}, "above_the_valence_band_eV": {"HSE06": 1.42, "screened hybrid": 2.77, "r²SCAN+rVV10": 0.92, "rev-vdW-DF2": 0.43, "r²SCAN+rVV10 with spin–orbit coupling": 0.93}, "below_the_conduction_band_eV": {"HSE06": 4.25, "screened hybrid": 4.95, "r²SCAN+rVV10": 4.28, "rev-vdW-DF2": 3.93, "r²SCAN+rVV10 with spin–orbit coupling": 4.28}}, {"transition": "(0/-1)", "from_the_vacuum_eV": {"HSE06": -2.25, "screened hybrid": -2.21, "r²SCAN+rVV10": -2.52, "rev-vdW-DF2": -3.01, "r²SCAN+rVV10 with spin–orbit coupling": -2.51}, "above_the_valence_band_eV": {"HSE06": 4.32, "screened hybrid": 5.64, "r²SCAN+rVV10": 3.52, "rev-vdW-DF2": 2.96, "r²SCAN+rVV10 with spin–orbit coupling": 3.53}, "below_the_conduction_band_eV": {"HSE06": 1.35, "screened hybrid": 2.08, "r²SCAN+rVV10": 1.68, "rev-vdW-DF2": 1.4, "r²SCAN+rVV10 with spin–orbit coupling": 1.68}}], "agreement_of_the_methods": "HSE06, r²SCAN+rVV10 and rev-vdW-DF2 agree on the sign of the formation energy from the elements, and span 1.02 eV, or 21% of the largest. HSE06, screened hybrid, r²SCAN+rVV10 and rev-vdW-DF2 agree on its charge at mid-gap. From the vacuum, the 4 functionals' (+1/0) levels span 0.46 eV, or 8% of HSE06's gap. From the vacuum, the 4 functionals' (0/-1) levels span 0.80 eV, or 14% of HSE06's gap.", "states": [{"charge": 1, "method": "HSE06", "net_spin_μB": 2, "structure": "One Rh lies 1.91 Å from the sheet's middle plane, in a hollow, with 3 N at 2.36 Å and 3 B at 2.43 Å.", "largest_moments_μB": ["Rh 1.72", "N 0.06", "N 0.06", "N 0.06"], "Bader_charges_e": ["Rh +0.63"], "one_electron_levels_in_the_gap_eV": {"HSE06": ["2.50: up, empty, 82% on Rh, 11% on N, 7% on B", "5.23 (×2): up, empty, 50% on B, 27% on N, 24% on Rh", "5.64: up, empty, 66% on B, 30% on N", "2.22 (×2): down, empty, 83% on Rh, 11% on N, 5% on B", "3.04: down, empty, 80% on Rh, 12% on N, 8% on B", "5.34 (×2): down, empty, 55% on B, 27% on N, 18% on Rh"], "r²SCAN+rVV10 with spin–orbit coupling": ["1.11: empty", "1.16: empty", "1.73: empty", "2.39: empty", "4.51: empty", "4.54: empty", "4.62 (×2): empty", "4.92 (×2): empty", "5.06 (×4): empty", "5.18 (×2): empty"]}, "charge_correction_eV": 0.96, "nearest_atoms": ["Rh 0.00 0.00 2.01", "N 0.00 -1.44 0.14", "N -1.25 0.73 0.15", "N 1.25 0.73 0.15", "B -1.28 -0.73 0.08", "B 1.27 -0.73 0.08", "B 0.00 1.48 0.08"]}, {"charge": 0, "method": "HSE06", "net_spin_μB": 1, "structure": "One Rh lies 2.02 Å from the sheet's middle plane, in a hollow, with 1 N at 2.14 Å and 2 B at 2.31 Å. The sheet bends by 0.1 Å across the cell.", "largest_moments_μB": ["Rh 0.94"], "Bader_charges_e": ["Rh +0.11"], "one_electron_levels_in_the_gap_eV": {"HSE06": ["0.51: up, filled, 78% on Rh, 17% on N, 5% on B", "0.55: up, filled, 87% on Rh, 9% on N", "0.86: up, filled, 78% on Rh, 15% on N, 7% on B", "1.08: up, filled, 85% on Rh, 11% on N", "1.25: up, filled, 78% on Rh, 13% on N, 9% on B", "4.12: up, empty, 79% on Rh, 12% on N, 9% on B", "0.85: down, filled, 88% on Rh, 8% on N, 5% on B", "1.19: down, filled, 76% on Rh, 15% on N, 9% on B", "1.56: down, filled, 88% on Rh, 8% on N", "1.60: down, filled, 86% on Rh, 7% on B, 7% on N", "4.13: down, empty, 79% on Rh, 11% on N, 10% on B", "4.69: down, empty, 84% on Rh, 8% on B, 8% on N"], "r²SCAN+rVV10 with spin–orbit coupling": ["0.44: filled", "0.66: filled", "0.85: filled", "0.90: filled", "1.05: filled", "1.24: filled", "1.39: filled", "1.54: filled", "1.78: filled", "2.85: empty", "3.24: empty", "3.65: empty"]}, "nearest_atoms": ["Rh 0.00 0.00 2.15", "N -0.54 0.30 0.10", "B 0.73 1.03 0.21", "B -0.53 -1.15 0.21", "N 1.98 0.30 0.13", "N 0.73 -1.87 0.12", "B -1.79 1.03 0.09"], "next_states_found": [{"higher_by_eV": {"HSE06": 0.01}, "net_spin_μB": 1, "structure": "One Rh lies 2.00 Å from the sheet's middle plane, in a hollow, with 3 B at 2.13, 2.67 and 2.70 Å and 2 N at 2.32 and 2.35 Å."}, {"higher_by_eV": {"HSE06": 0.55}, "net_spin_μB": 3, "structure": "One Rh lies 2.29 Å from the sheet's middle plane, in a hollow, with 3 B at 2.68 and 2.73 (×2) Å and 2 N at 2.69 and 2.71 Å."}]}, {"charge": -1, "method": "HSE06", "net_spin_μB": 0, "structure": "One Rh lies 1.82 Å from the sheet's middle plane, in line with a site of N along the normal, with 1 N at 2.01 Å and 3 B at 2.21 Å. The sheet bends by 0.3 Å across the cell.", "Bader_charges_e": ["Rh -0.33"], "one_electron_levels_in_the_gap_eV": {"HSE06": ["0.17: filled, 86% on N, 12% on B", "0.42: filled, 86% on N, 14% on B", "2.31 (×2): filled, 67% on Rh, 19% on N, 14% on B", "2.75 (×2): filled, 89% on Rh, 6% on B, 5% on N", "3.00: filled, 68% on Rh, 18% on B, 13% on N", "5.26: empty, 69% on Rh, 17% on N, 14% on B"], "r²SCAN+rVV10 with spin–orbit coupling": ["0.17 (×2): filled", "0.42 (×2): filled", "2.19 (×2): filled", "2.25 (×2): filled", "2.80 (×4): filled", "3.00 (×2): filled", "4.50 (×2): empty"]}, "charge_correction_eV": 0.89, "nearest_atoms": ["Rh 0.00 0.00 2.06", "N 0.00 0.00 0.05", "B -1.24 0.71 0.37", "B 0.00 -1.43 0.37", "B 1.24 0.71 0.37"], "next_states_found": [{"higher_by_eV": {"HSE06": 0.63}, "net_spin_μB": 2, "structure": "One Rh lies 2.01 Å from the sheet's middle plane, with 1 N at 2.21 Å and 2 B at 2.23 Å. The sheet bends by 0.2 Å across the cell."}]}], "lowest_neutral_shapes_of_the_search": [{"method": "r²SCAN+rVV10, roughly, in the small cell", "above_the_lowest_eV": 0.0, "net_spin_μB": 1, "structure": "One Rh lies 1.98 Å from the sheet's middle plane, in a hollow, with 1 N at 2.12 Å and 2 B at 2.27 and 2.30 Å."}, {"method": "r²SCAN+rVV10, roughly, in the small cell", "above_the_lowest_eV": 0.01, "net_spin_μB": 1, "structure": "One Rh lies 1.95 Å from the sheet's middle plane, in a hollow, with 3 B at 2.14, 2.58 and 2.64 Å and 2 N at 2.29 and 2.33 Å."}, {"method": "r²SCAN+rVV10, roughly, in the small cell", "above_the_lowest_eV": 0.39, "net_spin_μB": 3, "structure": "One Rh lies 2.06 Å from the sheet's middle plane, in a hollow, with 3 B at 2.51 (×2) and 2.53 Å and 3 N at 2.52 and 2.54 (×2) Å."}, {"method": "r²SCAN+rVV10, roughly, in the small cell", "above_the_lowest_eV": 0.43, "net_spin_μB": 3, "structure": "One Rh lies 2.28 Å from the sheet's middle plane, in line with a site of B along the normal, with 1 B at 2.25 Å."}], "run_times": ["r²SCAN+rVV10 single point in our DFT code (50 atoms): 9 s on 4 vCPUs (AMD EPYC).", "r²SCAN+rVV10 rough relaxations of the search, up to eight in turn, in our DFT code, 22 runs (51 atoms): 44 to 3,423 s each on 4 vCPUs (AMD EPYC 9755).", "relaxations with a learned potential, and not DFT (51 atoms): 4 s on one shared H100.", "r²SCAN+rVV10 single point in our DFT code, 5 runs (162 to 163 atoms): 28 to 182 s each on 16 vCPUs (AMD EPYC, AMD EPYC 9755).", "r²SCAN+rVV10 relaxation in our DFT code, 10 runs (163 atoms): 129 to 1,990 s each on 16 vCPUs (AMD EPYC 9755, Intel Xeon 6975P-C).", "HSE06 single point in our DFT code (162 atoms): 16 s on one H200.", "HSE06 relaxation in our DFT code, 11 runs (163 atoms): 16 to 123 s each on one H100.", "HSE06 search for a lower electronic state in our DFT code, 4 runs (163 atoms): 32 to 45 s each on one H100.", "r²SCAN+rVV10 search for a lower electronic state in our DFT code, 4 runs (163 atoms): 309 to 450 s each on 16 vCPUs (AMD EPYC 9755, Intel Xeon 6975P-C).", "screened hybrid single point in our DFT code (162 atoms): 33 s on one H200.", "screened hybrid single point with a search for a lower electronic state in our DFT code, 3 runs (163 atoms): 54 to 138 s each on one H100.", "rev-vdW-DF2 single point in our DFT code (162 atoms): 27 s on 16 vCPUs (AMD EPYC).", "rev-vdW-DF2 relaxation with a search for a lower electronic state in our DFT code, 3 runs (163 atoms): 203 to 583 s each on 16 vCPUs (AMD EPYC 9755).", "r²SCAN+rVV10 spin–orbit single point in our DFT code (162 atoms): 14 s on one H200.", "r²SCAN+rVV10 spin–orbit single point with a search for a lower electronic state in our DFT code, 3 runs (163 atoms): 16 to 28 s each on one H100."]}